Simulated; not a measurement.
{"series": "Core levels after a step on α-cristobalite SiO₂(101) with 4.9 single silanols per nm²: first HfCl₄ binds at O–H and loses Cl as HCl; then H₂O replaces the grafted group's Cl with OH, releasing HCl (three times); and in this step TiL₄ binds at the grafted group's O–H and loses L as HL", "what_changes": "the ligand L", "about": "These values are gathered from the members' own records, and the series may have further members that aren't given here. A pair of members is compared in the methods that have both. The methods disagree on it if two put it in opposite orders, each by more than any stated margin, and it's otherwise too close to tell if one is within that margin. Signs are counted likewise. A percentage is null where the mean size is within the margin. Agreement between methods doesn't show that they're right.", "quantities": [{"quantity": "Hf 4f7/2 binding energy from the clean face's vacuum level, in eV", "methods_and_checks": ["Plane-wave PAW DFT in VASP 6.6.1, as the difference of total energies with and without a core hole, corrected on a surface for the hole's periodic images. Each functional takes the same structure, which r²SCAN+rVV10 in our DFT code relaxed, mostly from a learned potential's proposal. Each element's binding energies are tied to one measured line, so the functionals' agreement on their size shows little, and it's their changes between members that test them. The runs have a frozen core, and on our test molecules r²SCAN's 2p shifts of Al, Si, P and S were on average 6 to 7% larger than all-electron PySCF's, by up to 0.6 eV, and some metals' were off by as large a share or more. A small shift whose initial- and final-state parts nearly cancel can be off by a larger one. A member with unlike atoms of an element gives the sort that its note names. Unless the quantity names an element, that atom can be of another element from one member to the next, as the one that binds comes first. Outside metals each face has its own zero, its vacuum level, so a change of binding energy between faces includes that of their potentials, and spectra wouldn't show it as it stands. Members can differ in their site and coverage, and their own records have the known errors."], "members": [{"member": "Cl", "note": "4f7/2 of Hf in Cl3H3HfO3Ti, bonded to 3 O, and to 2 O of the surface; its own record has a doubt; its sort is unchecked against measurements", "r²SCAN": 22.89, "HSE06": 22.92, "PBEsol": 22.49}, {"member": "OMe (monomer)", "note": "4f7/2 of Hf in C3H12HfO6Ti, bonded to 3 O, and to 2 O of the surface; its sort is unchecked against measurements", "r²SCAN": 22.88, "HSE06": 22.92, "PBEsol": 22.48}], "agreement": {"margin": 0.1, "all methods": {"on_each_member's_sign": {"agree": 2, "disagree": 0}, "on_each_pair's_order": {"agree": 0, "disagree": 0, "too_close_to_tell": 1}}, "HSE06 against r²SCAN": {"on_each_member's_sign": {"agree": 2, "disagree": 0}, "on_each_pair's_order": {"agree": 0, "disagree": 0, "too_close_to_tell": 1}, "mean_difference": 0.035, "mean_absolute_difference_as_percent_of_the_mean_size": 0.2, "mean_absolute_difference_in_changes_between_members_as_percent_of_their_mean_size": null}, "PBEsol against r²SCAN": {"on_each_member's_sign": {"agree": 2, "disagree": 0}, "on_each_pair's_order": {"agree": 0, "disagree": 0, "too_close_to_tell": 1}, "mean_difference": -0.4, "mean_absolute_difference_as_percent_of_the_mean_size": 1.7, "mean_absolute_difference_in_changes_between_members_as_percent_of_their_mean_size": null}}}, {"quantity": "Ti 2p3/2 binding energy from the clean face's vacuum level, in eV", "methods_and_checks": ["Plane-wave PAW DFT in VASP 6.6.1, as the difference of total energies with and without a core hole, corrected on a surface for the hole's periodic images. Each functional takes the same structure, which r²SCAN+rVV10 in our DFT code relaxed, mostly from a learned potential's proposal. Each element's binding energies are tied to one measured line, so the functionals' agreement on their size shows little, and it's their changes between members that test them. The runs have a frozen core, and on our test molecules r²SCAN's 2p shifts of Al, Si, P and S were on average 6 to 7% larger than all-electron PySCF's, by up to 0.6 eV, and some metals' were off by as large a share or more. A small shift whose initial- and final-state parts nearly cancel can be off by a larger one. A member with unlike atoms of an element gives the sort that its note names. Unless the quantity names an element, that atom can be of another element from one member to the next, as the one that binds comes first. Outside metals each face has its own zero, its vacuum level, so a change of binding energy between faces includes that of their potentials, and spectra wouldn't show it as it stands. Members can differ in their site and coverage, and their own records have the known errors."], "members": [{"member": "Cl", "note": "2p3/2 of Ti in Cl3H3HfO3Ti, bonded to 2 O and 3 Cl; its own record has a doubt; its sort is unchecked against measurements. Its energy was slow to settle, probably as electrons drifted into a level that the hole pulls down, so every functional's value may include some or all of that transfer.", "HSE06": 464.43, "PBEsol": 463.82}, {"member": "OMe (monomer)", "note": "2p3/2 of Ti in C3H12HfO6Ti, bonded to 5 O; its sort is unchecked against measurements", "r²SCAN": 463.53, "HSE06": 463.73, "PBEsol": 463.12}]}, {"quantity": "O 1s binding energy from the clean face's vacuum level, in eV", "methods_and_checks": ["Plane-wave PAW DFT in VASP 6.6.1, as the difference of total energies with and without a core hole, corrected on a surface for the hole's periodic images. Each functional takes the same structure, which r²SCAN+rVV10 in our DFT code relaxed, mostly from a learned potential's proposal. Each element's binding energies are tied to one measured line, so the functionals' agreement on their size shows little, and it's their changes between members that test them. The runs have a frozen core, and on our test molecules r²SCAN's 2p shifts of Al, Si, P and S were on average 6 to 7% larger than all-electron PySCF's, by up to 0.6 eV, and some metals' were off by as large a share or more. A small shift whose initial- and final-state parts nearly cancel can be off by a larger one. A member with unlike atoms of an element gives the sort that its note names. Unless the quantity names an element, that atom can be of another element from one member to the next, as the one that binds comes first. Outside metals each face has its own zero, its vacuum level, so a change of binding energy between faces includes that of their potentials, and spectra wouldn't show it as it stands. Members can differ in their site and coverage, and their own records have the known errors."], "members": [{"member": "Cl", "note": "1s of O in Cl3H3HfO3Ti, bonded to H, Ti and Hf; the mean of 1 at 537.66 and 1 at 538.49 in r²SCAN; its own record has a doubt; its sort is unchecked against measurements", "r²SCAN": 538.07, "HSE06": 538.13, "PBEsol": 538.02}, {"member": "OMe (monomer)", "note": "1s of O in C3H12HfO6Ti, bonded to C and Ti; the mean of 1 at 537.03 and 2 at 537.44 in r²SCAN; its sort is unchecked against measurements", "r²SCAN": 537.3, "HSE06": 537.32, "PBEsol": 537.37}], "agreement": {"margin": 0.1, "all methods": {"on_each_member's_sign": {"agree": 2, "disagree": 0}, "on_each_pair's_order": {"agree": 1, "disagree": 0}}, "HSE06 against r²SCAN": {"on_each_member's_sign": {"agree": 2, "disagree": 0}, "on_each_pair's_order": {"agree": 1, "disagree": 0}, "mean_difference": 0.04, "mean_absolute_difference_as_percent_of_the_mean_size": 0.0, "mean_absolute_difference_in_changes_between_members_as_percent_of_their_mean_size": 5.2}, "PBEsol against r²SCAN": {"on_each_member's_sign": {"agree": 2, "disagree": 0}, "on_each_pair's_order": {"agree": 1, "disagree": 0}, "mean_difference": 0.01, "mean_absolute_difference_as_percent_of_the_mean_size": 0.0, "mean_absolute_difference_in_changes_between_members_as_percent_of_their_mean_size": 15.6}}}, {"quantity": "shift from the substrate's own line, of a surface atom that the species has changed, in eV", "methods_and_checks": ["Plane-wave PAW DFT in VASP 6.6.1, as the difference of total energies with and without a core hole, corrected on a surface for the hole's periodic images. Each functional takes the same structure, which r²SCAN+rVV10 in our DFT code relaxed, mostly from a learned potential's proposal. Each element's binding energies are tied to one measured line, so the functionals' agreement on their size shows little, and it's their changes between members that test them. The runs have a frozen core, and on our test molecules r²SCAN's 2p shifts of Al, Si, P and S were on average 6 to 7% larger than all-electron PySCF's, by up to 0.6 eV, and some metals' were off by as large a share or more. A small shift whose initial- and final-state parts nearly cancel can be off by a larger one. A member with unlike atoms of an element gives the sort that its note names. Unless the quantity names an element, that atom can be of another element from one member to the next, as the one that binds comes first. Outside metals each face has its own zero, its vacuum level, so a change of binding energy between faces includes that of their potentials, and spectra wouldn't show it as it stands. Members can differ in their site and coverage, and their own records have the known errors."], "members": [{"member": "Cl", "note": "1s of surface O bonded to Si, and to Hf of the species; its own record has a doubt; its sort is unchecked against measurements", "r²SCAN": -1.0, "HSE06": -0.96, "PBEsol": -0.93}, {"member": "OMe (monomer)", "note": "1s of surface O bonded to Si, and to Hf of the species; the mean of 1 at -1.15 and 1 at -0.61 in r²SCAN; its sort is unchecked against measurements", "r²SCAN": -0.88, "HSE06": -0.85, "PBEsol": -0.83}], "agreement": {"margin": 0.1, "all methods": {"on_each_member's_sign": {"agree": 2, "disagree": 0}, "on_each_pair's_order": {"agree": 0, "disagree": 0, "too_close_to_tell": 1}}, "HSE06 against r²SCAN": {"on_each_member's_sign": {"agree": 2, "disagree": 0}, "on_each_pair's_order": {"agree": 1, "disagree": 0}, "mean_difference": 0.035, "mean_absolute_difference_as_percent_of_the_mean_size": 3.7, "mean_absolute_difference_in_changes_between_members_as_percent_of_their_mean_size": 8.3}, "PBEsol against r²SCAN": {"on_each_member's_sign": {"agree": 2, "disagree": 0}, "on_each_pair's_order": {"agree": 0, "disagree": 0, "too_close_to_tell": 1}, "mean_difference": 0.06, "mean_absolute_difference_as_percent_of_the_mean_size": 6.4, "mean_absolute_difference_in_changes_between_members_as_percent_of_their_mean_size": 16.7}}}]}